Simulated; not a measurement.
{"formula": "Ag14AlSn", "space_group": "Amm2", "property": "plasma frequency and Fermi velocity", "method": {"name": "r²SCAN", "program": "The DFT code and BoltzTraP2 26.3.1", "known_error": "In our tests on 28 metals, its plasma frequencies missed the measured ones by 13% in the median and were mostly too high, most of all in the magnets Fe and FeSn, at 1.7 and 2.6 times the measured."}, "notes": ["BoltzTraP2 interpolated the bands from 6118 irreducible k-points. The sums over the Fermi surface are at 300 K, without spin–orbit coupling. The plasma frequency is Drude's, unscreened. All electrons are taken to have one mean free path λ, which isn't calculated. Correlations that make electrons heavier are left out.", "The remaining notes are on the crystal's structure and ground state.", "r²SCAN puts grey tin, the reference for Sn, about 0.1 eV per atom too far below white tin, the metal (against the real difference in Mehl et al., arXiv:2010.07168). So a metal's formation energy can be about 0.1 eV too high for each Sn atom, as our fit to measured intermetallics also finds, with a wide scatter. That changes its energy above the hull only where elemental Sn is a competing phase."], "structure": {"cell": {"a": 9.489, "b": 5.879, "c": 10.077}, "sites": [["Ag", "2a", 0, 0, 0], ["Ag", "2a", 0, 0, 0.5004], ["Ag", "4c", 0.2442, 0, 0.1671], ["Ag", "4c", 0.252, 0, 0.6695], ["Ag", "4d", 0, 0.2481, 0.75], ["Ag", "4e", 0.5, 0.2485, 0.0846], ["Ag", "8f", 0.2487, 0.2456, 0.9182], ["Al", "2b", 0.5, 0, 0.8339], ["Sn", "2b", 0.5, 0, 0.3349]], "relaxed_in": "r²SCAN", "starting_structure": "a calculated one from the Alexandria database"}, "values": {"plasma_frequency_eV": 6.23, "rms_fermi_velocity_1e5_m_per_s": 9.78, "resistivity_times_mean_free_path_1e-16_ohm_m2": 13.5, "lowest_plasma_frequency_eV": 5.73, "highest_plasma_frequency_eV": 6.7, "resistivity_times_mean_free_path_along_best_axis_1e-16_ohm_m2": 12.7, "resistivity_times_mean_free_path_along_worst_axis_1e-16_ohm_m2": 14.9}, "ground_state": {"method": "r²SCAN", "program": "dft", "energy_above_hull_meV_per_atom": 34, "magnetic_order": "none"}, "notes_on_the_results": {"notes": ["The plasma frequency is 6.70 eV along a, 6.21 along b and 5.73 along c, with a root mean square of 6.23. On their own k-mesh, these sums have 0.27 states per eV and atom at the Fermi level.", "The resistivity times λ is 12.7 × 10⁻¹⁶ Ω m² along a, 13.1 along b and 14.9 along c, with a harmonic mean of 13.5."]}, "run_times": {"this_property": ["r²SCAN single point with band energies, 26 runs (16 atoms, 180 k-points): from 19 s (bands at 144 k-points) to 3.4 min (bands at 556 k-points) on 16 vCPUs, summing to 39 min.", "BoltzTraP2, band interpolation and Boltzmann transport, 5 runs (16 atoms, 5 bands): from 9 s (60 irreducible k-points) to 35 s (2,250 irreducible k-points) on 4 vCPUs (AMD EPYC), summing to 85 s.", "BoltzTraP2, band interpolation and Boltzmann transport (16 atoms, 5 bands, 6,118 irreducible k-points): 2.0 min on 32 vCPUs (AMD EPYC).", "Together these used 12 vCPU-hours."]}}